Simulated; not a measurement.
{"formula": "Ac2MgTiS6", "space_group": "C2/m", "property": "band gap", "method": {"name": "HSE06, without phonons or spin–orbit coupling, but for the values that name the coupling", "program": "dft", "known_error": "In our tests on 150 semiconductors to which it gave 1 to 4 eV, HSE06 missed the measured gap by 0.3 eV on average, and was up to about 1 eV too narrow in ionic ones."}, "notes": ["The change that spin–orbit coupling makes to the gap is from HSE06 made self-consistent with it.", "Coordinates of k are in the reciprocal axes of the conventional cell."], "values": {"band_gap_eV": 1.81, "gap_type": "indirect, but nearly direct", "valence_top_at": "Γ", "conduction_bottom_at": "zone-boundary point k = (1, 0, 0)", "least_direct_gap_eV": 1.84, "least_direct_gap_at": "Γ", "band_gap_with_spin_orbit_eV": 1.79, "least_direct_gap_with_spin_orbit_eV": 1.82}, "structure": {"cell": {"a": 11.789, "b": 6.735, "c": 6.976, "beta": 125.28}, "sites": [["Mg", "2a", 0, 0, 0], ["Ac", "4i", 0.2495, 0, 0.7351], ["Ti", "2d", 0, 0.5, 0.5], ["S", "4i", 0.257, 0, 0.167], ["S", "8j", 0.0502, 0.2521, 0.308]], "relaxed_in": "r²SCAN", "starting_structure": "a calculated one from the Alexandria database"}, "ground_state": {"method": "r²SCAN", "program": "dft", "energy_above_hull_meV_per_atom": 22, "band_gap_eV": 1.12, "band_gap_with_spin_orbit_eV": 1.09, "magnetic_order": "none"}, "run_times": {"this_property": ["HSE06 single point, 2 runs (10 atoms): 15 s (16 k-points) and 46 s (4×4×4 k-mesh) on 16 vCPUs (Intel Xeon).", "HSE06+SOC single point (10 atoms, 16 k-points): 1.7 min on 32 vCPUs (Intel Xeon).", "Together these used 72 vCPU-minutes."]}}